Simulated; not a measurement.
{"formula": "Hf", "space_group": "P6_3/mmc", "property": "thermal expansion", "method": {"name": "the quasi-harmonic approximation to first order (Grüneisen's relation), by finite displacements in r²SCAN", "program": "The DFT code for the forces and stresses, with our own scripts for the phonons and their sums", "known_error": "In our test of r²SCAN on 24 metals, mostly elements, the mean coefficient near 300 K was typically 10% from the measured one, and nine in ten were within 27%, while along an axis r²SCAN and PBEsol differed by up to 7 × 10⁻⁶/K in seven metals, and by 17 in a layered one."}, "notes": ["The phonons are frozen waves at 8 special wavevectors, in supercells of up to 12 atoms, with the crystal pulled and pushed by up to 0.8%.", "The modes and the stiffness are kept as at 0 K, so above 300 K a real crystal's coefficient usually rises further than these do.", "The full quasi-harmonic approximation, which lets the crystal soften as it swells, is no surer than the first order. Here it takes each frequency as a straight line in the strain, which raised its value by 1 to 8% in our test on seven cubic crystals.", "In our test, a finer set of wavevectors typically moved the Grüneisen parameter of a group of modes by under 0.1, but by up to 0.4, and its mean frequency by up to 6%.", "In a metal the axes are much less sure than their mean.", "Left out are defects, melting and other changes of phase, and any anharmonicity beyond the modes' shift with strain.", "The electrons are smeared by 0.25 eV, which weakens any anomaly that comes from the Fermi surface.", "A mean coefficient is over the directions, and at one temperature unless a range is named. The bulk moduli are Reuss's bound. Those at 0 and 300 K are the static lattice's at those temperatures' volumes, so they have only the softening that comes from swelling. The modes are grouped by frequency, and their Grüneisen parameters are weighted by heat capacity. Those, the thermal pressures and any compliances are at the volume of 0 K with zero-point motion, and the mean coefficient is the thermal pressure over three times the modulus there.", "The values leave out spin–orbit coupling."], "caution": "The crystal's structure or ground state is in some doubt; see the notes after the results.", "values": {"mean_linear_expansion_at_300_K_1e-6_per_K": 6.4, "expansion_by_axis_at_300_K_1e-6_per_K": {"a": 5.6, "b": 5.6, "c": 7.9}, "thermal_pressure_by_axis_at_300_K_MPa_per_K": {"a": 2.0, "b": 2.0, "c": 2.3}, "compliances_at_0_K_per_TPa": {"S11 + S12": 4.51, "S13": -1.43, "S33": 5.83}, "mean_linear_expansion_by_temperature_1e-6_per_K": {"100 K": 5.2, "200 K": 6.1, "300 K": 6.4, "400 K": 6.5, "500 K": 6.5, "700 K": 6.6, "1000 K": 6.7, "1300 K": 6.8}, "mean_linear_expansion_from_300_to_1000_K_1e-6_per_K": 6.6, "fully_quasi_harmonic_expansion_at_300_K_1e-6_per_K": 6.5, "electrons_part_of_expansion_1e-6_per_K": 0.1, "mean_gruneisen_parameter_at_300_K": 1.14, "mean_frequency_by_third_of_the_modes_cm-1": {"lowest": 70, "middle": 108, "highest": 136}, "gruneisen_parameter_by_third_of_the_modes": {"lowest": 0.7, "middle": 1.2, "highest": 1.5}, "part_of_mean_expansion_by_third_of_the_modes_1e-6_per_K": {"lowest": 1.3, "middle": 2.2, "highest": 2.7}, "thermal_pressure_at_300_K_MPa_per_K": 2.1, "zero_point_swelling_percent_of_volume": 0.16, "volume_at_300_K_Å3_per_atom": 22.49, "density_at_300_K_g_per_cm3": 13.18, "static_bulk_modulus_GPa": 110, "bulk_modulus_at_0_K_GPa": 110, "bulk_modulus_at_300_K_GPa": 109, "heat_capacity_at_constant_pressure_at_300_K_J_per_K_mol_atoms": 25.0, "specific_heat_at_300_K_J_per_g_K": 0.14, "electrons_part_of_heat_capacity_J_per_K_mol_atoms": 0.5}, "measured": ["The measured bulk modulus is 110.4 GPa, at room temperature, by ultrasonic interferometry (Qi et al., 2016).", "The measured heat capacity is 25.7 J/(K·mol of atoms), at 298 K, from a thermochemical table (quoted by the CRC Handbook of Chemistry and Physics, 2000).", "Measured: Grüneisen parameter 1.", "Measured: Grüneisen parameter 0.98.", "Measured: bulk modulus 109 GPa (hcp).", "Measured: bulk modulus 109 GPa.", "Measured: bulk modulus 109 GPa (300 K).", "Measured: density 13.31 g/cm³ (hcp).", "Measured: density 13.29 g/cm³ (hcp, 298 K).", "Measured: density 13.31 g/cm³ (α, hexagonal, 293 K).", "Measured: heat capacity 25.74 J/(mol K).", "Measured: heat capacity 26.3 J/(mol K), or 26.3 J/(K·mol of atoms) (hcp, 298 to 373 K).", "Measured: heat capacity 6.15 cal/(mol K) (hcp, 298.15 K).", "Measured: linear thermal expansion coefficient 6 10⁻⁶/K (hcp, 273 to 373 K).", "Measured: linear thermal expansion coefficient 5.9 10⁻⁶/K (hcp).", "Measured: linear thermal expansion coefficient 5.9 10⁻⁶/K (hcp, 273 to 1273 K).", "Measured: linear thermal expansion coefficient 6 10⁻⁶/K (hexagonal).", "Measured: linear thermal expansion coefficient 6.1 10⁻⁶/K (273 to 373 K).", "Measured: linear thermal expansion coefficient 5.9 10⁻⁶/K (polycrystal, 298 K, CRC Handbook value).", "Measured: linear thermal expansion coefficient 5.9 10⁻⁶/K (α (hcp), 273 to 873 K, isotropic average).", "Measured: volume 22.38 Å³/atom (diffraction)."], "structure": {"cell": {"a": 3.198, "c": 5.047}, "sites": [["Hf", "2c", "1/3", "2/3", 0.25]], "relaxed_in": "r²SCAN", "starting_structure": "a measured one from the Crystallography Open Database"}, "ground_state": {"method": "r²SCAN", "program": "dft", "energy_above_hull_meV_per_atom": 0, "magnetic_order": "none"}, "notes_on_the_results": {"notes": ["The wavevectors were chosen by the learned potentials PET-OMAD and PET-MAD, which give 8.3 and 7.2 × 10⁻⁶/K for the mean coefficient, on structures that the potentials relaxed and DFT didn't. In our tests such a set typically missed a denser one's mean coefficient by 1%, and one time in ten by 4%, and an axis by three times as much.", "No mode at these wavevectors has a negative Grüneisen parameter.", "In DFT the crystal passes our test of stability at the wavevectors that give these numbers, near the volume that zero-point motion gives it. It is stable throughout the zone in the learned potentials PET-OMAD, PET-MAD and PET-OMat, on structures that the potentials relaxed and DFT didn't.", "A separate calculation of its harmonic spectrum, by frozen waves, found no imaginary mode at its own wavevectors.", "The remaining notes are on the crystal's structure and ground state.", "Learned potentials relaxed some other structures of this formula and put them higher, and DFT didn't calculate them, so one may still be lower."]}, "run_times": {"this_property": ["The learned potential PET-OMAD, relaxation, and quasi-harmonic phonons in supercells (2-atom unit cell): 35 s on 4 vCPUs (AMD EPYC).", "The learned potential PET-MAD, relaxation, and quasi-harmonic phonons in supercells (2-atom unit cell): 39 s on 4 vCPUs (AMD EPYC).", "The learned potential PET-OMat, relaxation, and quasi-harmonic phonons in supercells (2-atom unit cell): 31 s on 4 vCPUs (AMD EPYC).", "r²SCAN single point, 14 runs: from 7 s (2 atoms, 6,174 k-points) to 55 s (4 atoms, 324 k-points) on 4 vCPUs, summing to 3.4 min.", "r²SCAN single point, 48 runs (12 atoms): from 19 s (108 k-points) to 78 s (128 k-points) on 16 vCPUs, summing to 30 min.", "Together these used 8.4 vCPU-hours."]}}